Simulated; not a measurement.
{"formula": "Cd4TeSe3", "space_group": "Pmm2", "property": "large polarons", "method": {"name": "r²SCAN+rVV10, by Fröhlich's model and Feynman's solution of it, from the band masses, the Born charges and the vibrations at Γ, with the response to a field in r²SCAN", "program": "dft", "known_error": "In our tests on six simple semiconductors and halides, the electrons' coupling lay within 20% of the value that follows from measurements in five (listed by Devreese, arXiv:cond-mat/0004497) and was half of it in CuCl (whose measured phonon we took from memory), and holes, edges of d or f bands and compounds of Pb, Bi or Po weren't tested."}, "notes": ["Spin–orbit coupling is left out. Where an edge is made of the levels of Te or Se, other than s levels, it can change that carrier's mass severalfold, and the other values change with the mass.", "Masses are in electron masses, at the polar phonons' energy from each band edge, and α is the Fröhlich coupling. The model leaves out short-range forces, which can trap a carrier whatever its α.", "The remaining notes are on the crystal's structure and ground state.", "Without spin–orbit coupling, a narrow gap in r²SCAN+rVV10 of a compound of Sb, Te, Hg or Tl can be too wide as well as too narrow.", "With spin–orbit coupling a gap in r²SCAN+rVV10 is usually too narrow, so it needn't be nearer the real one than the gap without."], "caution": "Some of these results are doubtful; see the notes after them.", "structure": {"cell": {"a": 4.392, "b": 8.785, "c": 6.19}, "sites": [["Cd", "1a", 0, 0, 0], ["Cd", "1b", 0, 0.5, 0.0378], ["Cd", "2h", 0.5, 0.2617, 0.5376], ["Te", "1c", 0.5, 0, 0.2791], ["Se", "1d", 0.5, 0.5, 0.2778], ["Se", "2g", 0, 0.2586, 0.7787]], "relaxed_in": "r²SCAN+rVV10", "starting_structure": "a calculated one from the Materials Project"}, "values": {"electron_frohlich_coupling": 0.339, "electron_polaron_binding_meV": 8.2, "electron_polaron_mass_m_e": 0.097, "hole_frohlich_coupling": 0.89, "hole_polaron_binding_meV": 22, "hole_polaron_mass_m_e": 0.54, "mean_longitudinal_polar_phonon_meV": 24}, "ground_state": {"method": "r²SCAN+rVV10", "program": "dft", "energy_above_hull_meV_per_atom": 8, "magnetic_order": "none"}, "notes_on_the_results": {"notes": ["ε∞ is 6.84 and ε₀ is 10.2, and 1/ε∞ − 1/ε₀, as a mean over directions, is 0.0478. The longitudinal polar modes that screen most lie at about 24 meV.", "Electrons, at Γ: the conductivity mass is 0.091, and α uses ⟨√m⟩² = 0.089. Summed over the polar modes, α is 0.34, and with a mean phonon of 24 meV the length √(ħ/2mω) is 42.1 Å. The polaron is bound by 8.2 meV, and its mass is 0.097.", "Holes, at Γ: the conductivity mass is 0.41, and α uses ⟨√m⟩² = 0.61. Summed over the polar modes, α is 0.89, and with a mean phonon of 24 meV the length √(ħ/2mω) is 16.1 Å. The polaron is bound by 21.7 meV, and its mass is 0.54. With the band's anisotropy, the coupling adds to the polaron's mass, to first order, as α = 1.57 would in a round band. By direction and band, the masses run from about 0.086 to 25 or more, so one mass stands for them only roughly. The band is no ellipsoid, and by a rough estimate its warping could change the polaron's mass by a tenth to a fifth.", "Each band within 0.12 eV of an edge is calculated out to 0.4 Å⁻¹ from it, and interpolated smoothly between the calculated directions. The conductivity mass is from the carriers' mean squared speed in those bands, by Boltzmann's weights. Their kT is set to two fifths of the phonons' energy, so that a parabolic band's current would be carried at that energy.", "For the coupling and the range of masses, a band is taken as a parabola in each direction, which understates α and the polaron's mass where it flattens further out. Where it doesn't reach the phonons' energy, the parabola is fitted where it comes nearest to that, and is rough. In the coupling, a split-off band counts by its Boltzmann factor at 300 K, or is left out if it's over 0.04 eV away and flat in some direction. A polaron's mass is the conductivity mass times the factor that Feynman's whole solution gives for the ellipsoid that best fits its band.", "With so narrow a calculated gap, ε∞ and a light band's mass can be far off, and the polarons' values with them."]}, "run_times": {"this_property": ["r²SCAN+rVV10 finite-difference Γ-point phonons with their ground state (8 atoms, 96 k-points): 22 s on one H100 GPU.", "r²SCAN DFPT permittivity and Born charges with their ground state (8 atoms, 96 k-points, 1,120-point k-mesh for the field's response in a reduced basis): 2.7 min on 16 vCPUs (AMD EPYC).", "r²SCAN+rVV10 single point with band energies, 2 runs (8 atoms, 96 k-points): 35 s (bands at 56 k-points) and 2.9 min (bands at 169 k-points) on 4 vCPUs (Intel Xeon).", "Together these used 57 vCPU-minutes and 22 s of an H100."]}}